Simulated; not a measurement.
{"formula": "BaYPt2Zn2", "space_group": "P-3m1", "property": "Bader charges", "method": {"name": "r²SCAN, with Bader's analysis of the density", "program": "our DFT code", "known_error": "In our tests on over 100 crystals, our DFT code's and VASP's mean charges of an element differed by 0.01 e in the median, and by about 0.3 e at most, in perchlorates, where our DFT code's match a calculation with all the electrons."}, "notes": ["A Bader charge is not an oxidation state: in a salt it's usually smaller, and in an alloy it also counts how the atoms share the space.", "Our own script averages the atoms' charges, and gives any maximum of the density on a bond between two like atoms of a non-metal or metalloid to those atoms.", "Electrons between the atoms, as in an electride, count as an atom's unless the density has a maximum there.", "The values leave out spin–orbit coupling."], "values": {"mean_charges_e": {"Ba": 1.29, "Y": 1.77, "Pt": -1.54, "Zn": 0.01}, "mean_basin_volumes_Å3": {"Ba": 28.2, "Y": 14.6, "Pt": 30.0, "Zn": 17.6}}, "structure": {"cell": {"a": 4.441, "c": 8.084}, "sites": [["Ba", "1a", 0, 0, 0], ["Y", "1b", 0, 0, 0.5], ["Pt", "2d", "1/3", "2/3", 0.3047], ["Zn", "2d", "1/3", "2/3", 0.702]], "relaxed_in": "r²SCAN", "starting_structure": "a calculated one from the Alexandria database"}, "ground_state": {"method": "r²SCAN", "program": "our DFT code", "energy_above_hull_meV_per_atom": 15, "magnetic_order": "none"}, "run_times": {"this_property": ["Our DFT code, r²SCAN single point with Bader charges (6 atoms, 726 k-points): 18 s on 4 vCPUs (AMD EPYC)."]}}